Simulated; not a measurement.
{"formula": "LaCu2Sn2", "space_group": "P4/nmm", "property": "phonon spectrum", "method": {"name": "harmonic phonons by finite displacements in r²SCAN", "program": "Our DFT code for the forces and phonopy 4.13 for the interpolation, with our own scripts for the force constants and sums", "known_error": "In our tests of r²SCAN, 11 of 136 crystals with a measured structure had an imaginary mode, and in 7 crystals whose lowest mode was at 20i to 73i cm⁻¹, VASP's lay within 9 cm⁻¹ of it."}, "notes": ["The force constants are from frozen waves at 6 distinct wavevectors, on a superlattice that is at least 9 Å across. The softest waves were calculated again with more k-points.", "The electrons are smeared by 0.15 eV, which weakens any anomaly that comes from the Fermi surface.", "The zone's boundary is listed only where a wave doubles the cell.", "In a metal an imaginary mode can depend on the functional: in our test on a compound without moments, one of about 70i cm⁻¹ in r²SCAN was a real 75 in PBEsol.", "The k-points can move a metal's low modes far: in our tests a denser mesh raised one by half in one metal, and made a large imaginary one real in another.", "The dispersion's lines are in the reciprocal axes of the conventional cell, and run from Γ up to the wave that doubles the primitive cell. A point with * is interpolated, which is least sure for the lowest branches, and can make a real mode imaginary. On a superlattice under 10 Å across, a low mode with * can be off by half or more, as one was in our test of HfVGe.", "A negative frequency is an imaginary one.", "The values leave out spin–orbit coupling."], "caution": "Some of these results are doubtful; see the notes after them.", "values": {"has_imaginary_modes": true, "most_imaginary_frequency_cm-1": -18, "most_imaginary_at": "Z", "highest_frequency_cm-1": 213, "optical_frequencies_at_gamma_cm-1": [5, 5, 56, 56, 59, 59, 82, 84, 94, 94, 104, 107, 107, 119, 127, 135, 146, 146, 165, 176, 176, 176, 176, 187, 187, 205, 205], "frequencies_at_zone_boundary_cm-1": {"Z": [-18, -18, 35, 35, 45, 45, 58, 58, 60, 60, 94, 94, 94, 100, 105, 108, 108, 134, 146, 146, 146, 159, 175, 175, 177, 177, 187, 187, 204, 204], "M": [51, 51, 63, 63, 73, 73, 88, 88, 94, 94, 99, 99, 107, 107, 130, 130, 137, 137, 144, 144, 148, 148, 159, 159, 171, 171, 175, 175, 213, 213], "R": [52, 52, 59, 59, 71, 71, 79, 79, 87, 87, 98, 98, 108, 108, 111, 111, 130, 130, 153, 153, 163, 163, 164, 164, 168, 168, 182, 182, 208, 208], "X": [53, 53, 56, 56, 71, 71, 74, 74, 90, 90, 98, 98, 109, 109, 109, 109, 130, 130, 152, 152, 163, 163, 164, 164, 168, 168, 182, 182, 209, 209], "A": [53, 53, 65, 65, 73, 73, 86, 86, 93, 93, 99, 99, 107, 107, 131, 131, 137, 137, 144, 144, 149, 149, 161, 161, 171, 171, 175, 175, 213, 213]}, "dispersion_cm-1": {"(ζ, 0, 0)": {"ζ = 0": [0, 0, 0, 5, 5, 56, 56, 59, 59, 82, 84, 94, 94, 104, 107, 107, 119, 127, 135, 146, 146, 165, 176, 176, 176, 176, 187, 187, 205, 205], "ζ = 1/24*": [-9, 7, 8, 13, 17, 56, 57, 60, 60, 83, 84, 94, 95, 103, 107, 108, 119, 127, 135, 146, 146, 164, 176, 176, 176, 176, 187, 187, 205, 205], "ζ = 1/4*": [33, 37, 41, 54, 63, 66, 67, 70, 71, 87, 89, 96, 99, 100, 104, 111, 123, 125, 138, 152, 153, 161, 171, 173, 173, 178, 180, 186, 207, 207], "ζ = 1/2": [53, 53, 56, 56, 71, 71, 74, 74, 90, 90, 98, 98, 109, 109, 109, 109, 130, 130, 152, 152, 163, 163, 164, 164, 168, 168, 182, 182, 209, 209]}, "(ζ, ζ, 0)": {"ζ = 0": [0, 0, 0, 5, 5, 56, 56, 59, 59, 82, 84, 94, 94, 104, 107, 107, 119, 127, 135, 146, 146, 165, 176, 176, 176, 176, 187, 187, 205, 205], "ζ = 1/24*": [-11, 11, 15, 17, 20, 56, 57, 60, 61, 84, 84, 95, 95, 103, 107, 108, 119, 127, 135, 146, 147, 164, 175, 176, 176, 176, 187, 187, 205, 205], "ζ = 1/4*": [38, 48, 54, 61, 66, 71, 75, 86, 87, 89, 95, 98, 98, 102, 106, 112, 126, 131, 136, 154, 155, 159, 160, 173, 174, 177, 178, 181, 209, 210], "ζ = 1/2": [51, 51, 63, 63, 73, 73, 88, 88, 94, 94, 99, 99, 107, 107, 130, 130, 137, 137, 144, 144, 148, 148, 159, 159, 171, 171, 175, 175, 213, 213]}, "(0, 0, ζ)": {"ζ = 0": [0, 0, 0, 5, 5, 56, 56, 59, 59, 82, 84, 94, 94, 104, 107, 107, 119, 127, 135, 146, 146, 165, 176, 176, 176, 176, 187, 187, 205, 205], "ζ = 1/4*": [-16, -16, 24, 24, 31, 52, 52, 60, 60, 75, 90, 94, 94, 104, 107, 108, 108, 134, 138, 146, 146, 162, 175, 175, 177, 177, 187, 187, 204, 205], "ζ = 1/2": [-18, -18, 35, 35, 45, 45, 58, 58, 60, 60, 94, 94, 94, 100, 105, 108, 108, 134, 146, 146, 146, 159, 175, 175, 177, 177, 187, 187, 204, 204]}}, "density_of_states": {"bin_width_cm-1": 20, "percent_of_modes": [0, 2, 9, 12, 17, 13, 7, 11, 18, 4, 7], "percent_imaginary": 0.1}, "mean_frequency_cm-1": null, "zero_point_energy_meV_per_atom": null, "vibrational_entropy_J_per_K_mol_atoms": null, "isochoric_heat_capacity_J_per_K_mol_atoms": null}, "structure": {"origin_choice": 2, "cell": {"a": 4.501, "c": 10.596}, "sites": [["La", "2c", 0.25, 0.25, 0.2387], ["Cu", "2a", 0.75, 0.25, 0], ["Cu", "2c", 0.25, 0.25, 0.6339], ["Sn", "2b", 0.75, 0.25, 0.5], ["Sn", "2c", 0.25, 0.25, 0.8748]], "relaxed_in": "r²SCAN", "starting_structure": "a measured one from the Crystallography Open Database"}, "ground_state": {"method": "r²SCAN", "program": "our DFT code", "energy_above_hull_meV_per_atom": 0, "magnetic_order": "none"}, "notes_on_the_results": {"notes": ["There are imaginary modes at 1 of the 6 wavevectors that were calculated. The lowest calculated mode is 18i cm⁻¹ at Z. It has 50% of its kinetic energy on Sn, 39% on Cu and 11% on La, and moves the atoms mostly perpendicular to c. Cu moves furthest. So the crystal, as calculated, would probably distort at 0 K, unless zero-point motion prevents it. Heat can make such a structure stable, which harmonic phonons can't show.", "The sums over the modes don't count as values, since they need every mode to be real. With every imaginary mode, which is 0.1% of all, taken as a real one of the same size, the sums over the zone give a mean frequency of 120 cm⁻¹, a zero-point energy of 22.3 meV per atom, and at 298 K an entropy of 41.5 and a heat capacity of 24.2 J/(K·mol of atoms). The lowest gap in the spectrum runs from 187 to 204 cm⁻¹.", "The remaining notes are on the crystal's structure and ground state.", "Learned potentials relaxed some other structures of this formula and put them higher, and DFT didn't calculate them, so one may still be lower."]}, "run_times": {"this_property": ["Our DFT code, r²SCAN single point, 2 runs (10 atoms): 27 s (288 k-points) and 93 s (800 k-points) on 4 vCPUs (Intel Xeon).", "Our DFT code, r²SCAN single point, 44 runs: from 14 s (10 atoms, 288 k-points) to 4.4 min (20 atoms, 400 k-points) on 16 vCPUs, summing to 66 min.", "phonopy, phonon spectrum and thermal properties from given force constants (10 atoms): 1 s on 4 vCPUs (AMD EPYC).", "phonopy, phonon density of states from given force constants (10 atoms): 1 s on 4 vCPUs (AMD EPYC).", "phonopy, phonon dispersion from given force constants (10 atoms): 1 s on 4 vCPUs (AMD EPYC).", "Together these used 18 vCPU-hours."]}}